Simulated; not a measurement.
{"formula": "BaTa2O6", "space_group": "P4/mmm", "property": "elastic stiffness", "method": {"name": "r²SCAN, from the stresses under strains of about 1% with the atoms relaxed, at 0 K", "program": "dft", "known_error": "In our tests of r²SCAN on semiconductors and insulators without moments, the bulk modulus was typically 6% from the measured one (167 crystals), and the shear modulus 4%, mostly too high (57)."}, "notes": ["The constants are the independent ones, in Voigt's notation, with x along a and y in the plane of a and b.", "The first three moduli are a polycrystal's, as Hill's means of Reuss's and Voigt's bounds, and they give the sound speeds and the Debye temperature. The hydrostatic bulk modulus is a single crystal's, in the limit of zero pressure. The minimum conductivity is Cahill's estimate of what vibrations alone would carry in the same solid fully disordered, at high temperature, and isn't the crystal's.", "An elastically stable crystal can still have unstable vibrations.", "The values leave out spin–orbit coupling.", "The remaining notes are on the crystal's structure and ground state.", "The gap in r²SCAN is typically 20 to 30% too narrow, by our tests."], "values": {"bulk_modulus_GPa": 213, "shear_modulus_GPa": 97.5, "young_modulus_GPa": 254, "poisson_ratio": 0.3, "elastically_stable": true, "elastic_constants_GPa": {"C11": 443, "C12": 83.6, "C13": 122, "C33": 378, "C44": 59.5, "C66": 102}, "density_g_per_cm3": 7.77, "hydrostatic_bulk_modulus_GPa": 213, "bulk_modulus_bounds_GPa": [213, 213], "shear_modulus_bounds_GPa": [88.4, 107], "universal_anisotropy_index": 1.0, "bulk_over_shear_modulus": 2.19, "young_moduli_along_x_y_z_GPa": [398, 398, 321], "linear_compressibilities_along_x_y_z_per_TPa": [1.51, 1.51, 1.67], "longitudinal_sound_speed_km_per_s": 6.65, "transverse_sound_speed_km_per_s": 3.54, "mean_sound_speed_km_per_s": 3.96, "debye_temperature_K": 487, "minimum_lattice_thermal_conductivity_W_per_m_K": 1.3}, "measured": ["Measured on BaTa2O6 (hexagonal, P6/mmm): density 7.65 g/cm³ (experimental density)."], "structure": {"cell": {"a": 3.966, "c": 8.086}, "sites": [["Ba", "1a", 0, 0, 0], ["Ta", "2h", 0.5, 0.5, 0.265], ["O", "1c", 0.5, 0.5, 0], ["O", "1d", 0.5, 0.5, 0.5], ["O", "4i", 0, 0.5, 0.243]], "relaxed_in": "r²SCAN", "starting_structure": "a calculated one from the Open Quantum Materials Database"}, "ground_state": {"method": "r²SCAN", "program": "dft", "energy_above_hull_meV_per_atom": 56, "magnetic_order": "none"}, "notes_on_the_results": {"notes": ["The remaining notes are on the crystal's structure and ground state.", "The crystal lies 56 meV per atom above another structure of this formula, one built by analogy with a form of BaNb₂O₆, in space group Pbam."]}, "run_times": {"this_property": ["r²SCAN relaxation in a fixed cell for the elastic constants, 2 runs (9 atoms, 150 k-points): 12 s (7 steps) and 13 s (6 steps) on 16 vCPUs (AMD EPYC).", "r²SCAN relaxation in a fixed cell for the elastic constants, 3 runs (9 atoms, 150 k-points): from 10 s (2 steps) to 21 s (5 steps) on 4 vCPUs (AMD EPYC), summing to 52 s.", "Together these used 10 vCPU-minutes."]}}